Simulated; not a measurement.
{"formula": "CaRhF6", "space_group": "P312", "property": "electric field gradients and quadrupole couplings", "method": {"name": "r²SCAN", "program": "dft", "known_error": "In our tests on 74 crystals, none a known magnet or with a U, 83 quadrupole couplings lay typically 10% from the measured ones, but small ones can be far off, and in four salts with nearly degenerate d orbitals Fe's Mössbauer splittings were mostly 1.6 to 3 times too large."}, "notes": ["The gradients are for atoms at rest. Vzz is the tensor's principal value of largest size. A coupling is the size of eQVzz/h, for the isotope's tabulated quadrupole moment Q (Stone, IAEA, INDC(NDS)-0833, 2021).", "The gradients are those of the magnetic state, whose order, uneven filling of the orbitals or slight distortion can give a site a gradient or an asymmetry that the structure's symmetry forbids. Where it makes a site's atoms differ, the largest is given. An NQR line leaves out the hyperfine field of that order, which would split it.", "The remaining notes are on the crystal's structure and ground state.", "r²SCAN can choose the wrong magnetic order, or give one to a crystal that really has none."], "caution": "The crystal's structure or ground state is in some doubt; see the notes after the results.", "values": {"sites": {"Ca": {"Vzz_1e21_V_per_m2": -1.2, "asymmetry": 0.0, "Vzz_axis": "along c", "isotope": "43Ca", "quadrupole_coupling_size_MHz": 1.19, "highest_NQR_line_MHz": 0.255}, "Rh": {"Vzz_1e21_V_per_m2": 24.7, "asymmetry": 0.0}, "F": {"Vzz_1e21_V_per_m2": 16.8, "asymmetry": 0.2}}}, "structure": {"cell": {"a": 5.153, "c": 4.983}, "sites": [["Ca", "1a", 0, 0, 0], ["Rh", "1d", "1/3", "2/3", 0.5], ["F", "6l", 0.0335, 0.3677, 0.2725]], "relaxed_in": "r²SCAN", "starting_structure": "a calculated one from the Alexandria database"}, "ground_state": {"method": "r²SCAN", "program": "dft", "energy_above_hull_meV_per_atom": 0, "magnetic_order": "antiferromagnetic"}, "notes_on_the_results": {"notes": ["The remaining notes are on the crystal's structure and ground state.", "Without a U, the gap in r²SCAN of a compound with moments on an open d shell can be several times too narrow.", "The ground state leaves out spin–orbit coupling, which is strong on Rh, and can change or remove the moments, and with them the order and any gap."]}, "run_times": {"this_property": ["r²SCAN single point with electric field gradients (16 atoms, 196 k-points, spin-polarised): 24 s on 16 vCPUs (AMD EPYC)."]}}